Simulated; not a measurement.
{"formula": "CsDyZnTe3", "space_group": "Cmcm", "property": "relaxed structure and ground state", "method": {"name": "PBE", "program": "our DFT code", "in_general": "The crystal is relaxed with density functional theory in our DFT code, a plane-wave PAW code, using PBE, a GGA functional, with spin. DFT starts from a learned potential's guess (PET-MAD or PET-OMat) where that lies near the starting structure, and from the starting structure too where the guess goes far. A few collinear magnetic orders are tried wherever a moment survives, and the relaxation keeps the starting symmetry unless such an order lowers it. All this is at 0 K, for perfectly ordered crystals, without zero-point energy, spin–orbit coupling, a Hubbard U or long-range dispersion forces.", "caveats": ["Holding 4f in the core can leave false steps in formation energy against La and Lu, which keep it in the valence. We haven't measured them in PBE. A frozen 4f shell overstates the lanthanides' contraction. In our r²SCAN tests against measured cells, insulators' volumes were typically 2% too large with Pr or Nd and 1 to 2% too small with Dy to Tm, against 0.5% too large with Y, La or Lu.", "Spin–orbit coupling, which is left out, may narrow this gap. In our tests on 257 tellurides, pooled over methods from PBE and r²SCAN to hybrids and G₀W₀, it took 0.2 eV off the gap in the median, and up to 0.6.", "Our PAW files hold the 4f electrons of Dy in the core, as those of a trivalent ion, so its 4f moments and levels are left out unless a method treats that shell by name."]}, "notes": ["Dy is calculated as trivalent, with its 4f electrons held in the core, so their moment and levels are left out. Its PAW file is pslibrary's, regenerated by Quantum ESPRESSO 7.5's atomic code with an added f projector that was set by agreement with VASP.", "Holding 4f in the core can leave false steps in formation energy against La and Lu, which keep it in the valence. We haven't measured them in PBE. A frozen 4f shell overstates the lanthanides' contraction. In our r²SCAN tests against measured cells, insulators' volumes were typically 2% too large with Pr or Nd and 1 to 2% too small with Dy to Tm, against 0.5% too large with Y, La or Lu."], "structure": {"cell": {"a": 4.435, "b": 17.344, "c": 11.73}, "sites": [["Cs", "4c", 0, 0.2521, 0.25], ["Dy", "4a", 0, 0, 0], ["Zn", "4c", 0, 0.5353, 0.25], ["Te", "4c", 0, 0.9398, 0.25], ["Te", "8f", 0, 0.3819, 0.5591]], "relaxed_in": "PBE", "starting_structure": "a measured one from the Crystallography Open Database", "before_relaxation": {"space_group": "Cmcm", "cell": {"a": 4.384, "b": 16.709, "c": 11.619}, "sites": [["Cs", "4c", 0, 0.2558, 0.25], ["Dy", "4a", 0, 0, 0], ["Zn", "4c", 0, 0.5395, 0.25], ["Te", "4c", 0, 0.9411, 0.25], ["Te", "8f", 0, 0.3773, 0.5566]]}}, "values": {"volume_Å3_per_atom": 37.59, "density_g_per_cm3": 5.47, "formation_energy_eV_per_atom": -1.109, "band_gap_eV": 1.39, "least_direct_gap_eV": 1.39, "magnetic_order_without_4f_moments": "none"}, "measured": ["Measured at 153 K: a = 4.384 Å, b = 16.709 Å and c = 11.619 Å (Yao et al., Inorganic Chemistry, 2004; COD 4312033). The relaxed volume is 6.0% larger. In the measured cell, the relaxed fractional coordinates put every atom within 0.09 Å of its measured place."], "notes_on_the_results": {"notes": ["Relaxed CsDyZnTe₃: space group Cmcm, 12 atoms in the primitive cell, 37.59 Å³ per atom, 5.47 g/cm³", "Neighbours: Cs has 8 Te (4 at 3.92, 2 at 3.94 and 2 at 4.27 Å). Dy has 6 Te (4 at 3.10 and 2 at 3.11 Å) [DyTe₆ octahedron]. Zn has 4 Te (2 at 2.66 and 2 at 2.77 Å) [ZnTe₄ tetrahedron, angles 106 to 115°]. Te1 has 2 Zn at 2.77 Å (106° apart), 2 Dy at 3.11 Å and 2 Cs at 3.94 Å. Te2 has 1 Zn at 2.66 Å, 2 Dy at 3.10 Å and 3 Cs (2 at 3.92 and 1 at 4.27 Å). The shortest Dy–Zn distance is 3.73 Å.", "Formation energy: −1.109 eV per atom, from bcc Cs (space group Im-3m), hcp Dy (space group P6_3/mmc), hcp Zn (space group P6_3/mmc) and trigonal Te (space group P3_121).", "Magnetism: no moments survive from a start with parallel spins. Dy's 4f moment is left out, since its 4f electrons are held in the core.", "Band gap (PBE): 1.39 eV, direct, at Γ. Spin–orbit coupling, which is left out, may narrow this gap. In our tests on 257 tellurides, pooled over methods from PBE and r²SCAN to hybrids and G₀W₀, it took 0.2 eV off the gap in the median, and up to 0.6."]}, "run_times": {"this_calculation": ["Our DFT code, PBE single point (12 atoms, 24 k-points, spin-polarised): 85 s on 4 vCPUs (Intel Xeon).", "Our DFT code, PBE relaxation (12 atoms, 24 k-points, 8 steps): 3.4 min on 4 vCPUs (Intel Xeon).", "Our DFT code, PBE relaxation (12 atoms, 120 k-points, 3 steps): 24 s on 16 vCPUs (Intel Xeon).", "Our DFT code, PBE single point with band energies, 2 runs (12 atoms, 24 k-points): 18 s (bands at 4 k-points) and 47 s (bands at 48 k-points) on 4 vCPUs (Intel Xeon).", "Together these used 30 vCPU-minutes."]}}